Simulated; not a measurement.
{"material": "amorphous B₆₉C₃₁ at 2.101 g/cm³", "nominal_atomic_percent": {"B": 69.0, "C": 31.0}, "how_its_cells_were_made": "Learned potentials (NEPs) cooled 6 melts of about 100 atoms (starting temperature 2900 to 3300 K) at 6.3 to 29 K/ps, at the stated density. Of several coolings of each, the amorphous one of lowest energy was annealed by the learned potential PET-MAD. The amorphous ones were 6 from NEP89. VASP, in r²SCAN+rVV10 without spin, then relaxed each glass's atoms at 0 K. Springs hindered gas molecules from forming while it was hot. The density is an input. So fast a quench leaves far more dangling bonds than a real film has, and the composition may really crystallise or unmix.", "cells": 6, "density": {"method": "It's an input.", "g_per_cm3": 2.1}, "pressure": {"method": "The static pressure at that density, in r²SCAN+rVV10 by our DFT code.", "known_error": "It was within 1.5 GPa of VASP's in 19 films. It depends on the quench, and isn't a prediction of a deposited film's stress.", "gpa": -7.2}, "thermal_conductivity": {"method": "Calculated by the harmonic theory of Allen and Feldman, in r²SCAN+rVV10 without spin, by our plane-wave PAW DFT code. That relaxed each cell's atoms again at its volume, to 0.003 eV/Å, and found its force constants by perturbation theory, at 500 eV and the k-point (¼, ¼, ¼). They were interpolated to 4×4×4 wavevectors. The long-ranged forces of the Born charges are left out in every cell, where the filled and empty levels at that k-point, which may be a defect's, lie within 0.5 eV, and the levels there are smeared by 0.05 eV. A mode's diffusivity sums its couplings to the others by the heat flux, and we gave that sum's delta function a Gaussian's standard deviation of 2.1 to 2.2 meV, which is four spacings of the lower half of the modes. The modes have Bose–Einstein statistics, and the structure is frozen at every temperature. Anharmonicity, the long free paths of sound waves, any electrons' heat and a film's interfaces are left out.", "known_error": "It failed its check, and can read far too low. For 17 films of silicon nitride, silicon and carbon at room temperature, it gave a median 0.7 of the measured value, and 0.4 to 1.0 for eight in ten. It told them apart no better than one constant does. Hydrogenated silicon came out at a third of the measured value, and a bulk diamond-like carbon at under a tenth. Three carbon films read 0.8 to 1.5 at room temperature, and 0.4 to 0.9 at 100 K.", "numerical_tests": "In tests on ten networks' cells, more k-points moved the value at 300 K by 1% or less, and the Born charges' forces by up to 3%. Twice the atoms raised silicon's by 11%. VASP's force constants, with our own sum, agreed within about 1% in one cell.", "cautions": ["Some of these results are doubtful; see the notes after them."], "at_300_k_w_per_m_k": 1.48, "its_standard_error_over_the_cells": 0.02, "by_cell_at_300_k_w_per_m_k": {"1": 1.49, "2": 1.5, "3": 1.43, "4": 1.55, "5": 1.46, "6": 1.46}, "thermal_diffusivity_at_300_k_mm2_per_s": 0.656, "by_temperature_w_per_m_k": {"100 K": 0.426, "150 K": 0.754, "200 K": 1.05, "250 K": 1.29, "300 K": 1.48, "400 K": 1.74, "500 K": 1.9, "600 K": 2.0}, "notes_on_the_results": {"cautions": ["In every cell, halving or doubling the Gaussian changes the value at 100 K by 22 to 29%."]}}, "minimum_thermal_conductivity": {"method": "Cahill and Pohl's formula, for comparison, with the speeds of sound from Voigt's averages of VASP's r²SCAN+rVV10 elastic constants. For those a learned potential proposed how the ions follow a strain.", "known_error": "For 17 films, the value at 300 K was a median 0.75 of the measured one, and 0.55 to 1.5 for eight in ten. It told them apart no better than one constant does.", "longitudinal_and_transverse_speeds_km_per_s": [11.8, 7.14], "at_300_k_w_per_m_k": 1.8, "at_high_temperature_w_per_m_k": 3.4}, "thermodynamics": {"method": "Our harmonic sums over the same r²SCAN+rVV10 modes of our DFT code, at constant volume.", "known_error": "They weren't checked against measurements. They leave out anharmonicity, expansion, the glass transition and the configurational entropy.", "heat_capacity_j_per_g_k": {"100 K": 0.172, "150 K": 0.393, "200 K": 0.638, "250 K": 0.871, "300 K": 1.08, "400 K": 1.4, "500 K": 1.62, "600 K": 1.77}, "vibrational_entropy_at_300_k_j_per_k_and_mole_of_atoms": 7.5, "zero_point_energy_mev_per_atom": 126.0}, "vibrations": {"method": "Our sums over the same harmonic r²SCAN+rVV10 modes and Allen–Feldman diffusivities of our DFT code, with the cells pooled. A participation ratio is 1 where all atoms share a mode's energy equally.", "known_error": "They weren't checked against measurements. In four cells of various glasses, VASP's wavenumbers agreed within about 5 cm⁻¹ (root mean square). So small a cell describes the lowest band poorly, and overstates a localised mode's participation ratio.", "columns": ["per cent of the modes", "their mean diffusivity in mm²/s", "per cent of the conductivity at 300 K", "their mean participation ratio at Γ"], "by_wavenumber_per_cm": {"0 to 100": [0.4, 4.621, 6.2, 0.09], "100 to 200": [3.3, 1.42, 14.0, 0.34], "200 to 300": [6.5, 0.922, 16.9, 0.45], "300 to 400": [9.3, 0.745, 17.4, 0.49], "400 to 500": [11.8, 0.633, 16.2, 0.49], "500 to 600": [12.8, 0.539, 12.6, 0.5], "600 to 700": [12.2, 0.444, 8.1, 0.48], "700 to 800": [9.8, 0.381, 4.4, 0.43], "800 to 900": [8.8, 0.289, 2.4, 0.37], "900 to 1000": [8.2, 0.191, 1.1, 0.31], "1000 to 1100": [7.3, 0.108, 0.4, 0.21], "1100 to 1200": [5.4, 0.06, 0.1, 0.13], "1200 to 1300": [2.7, 0.022, 0.0, 0.05], "1300 to 1400": [0.6, 0.006, 0.0, 0.04], "1400 to 1500": [0.7, 0.003, 0.0, 0.03], "1500 to 1600": [0.3, 0.008, 0.0, 0.03], "1600 to 1700": [0.1, 0.0, 0.0, 0.02]}}, "run_times": ["r²SCAN+rVV10 relaxation, perturbation theory and Allen–Feldman sums in our DFT code, 6 runs (99 to 101 atoms): 274 to 328 s each on 16 vCPUs (AMD EPYC)."]}